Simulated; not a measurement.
{"formula": "MnGe13Si17P", "space_group": "Pm", "property": "electric field gradients and quadrupole couplings", "method": {"name": "r²SCAN", "program": "dft", "known_error": "In our tests on 74 crystals, none a known magnet or with a U, 83 quadrupole couplings lay typically 10% from the measured ones, but small ones can be far off, and in four salts with nearly degenerate d orbitals Fe's Mössbauer splittings were mostly 1.6 to 3 times too large."}, "notes": ["The gradients are for atoms at rest. Vzz is the tensor's principal value of largest size. A coupling is the size of eQVzz/h, for the isotope's tabulated quadrupole moment Q (Stone, IAEA, INDC(NDS)-0833, 2021). A site's number counts its element's sites in the structure's order.", "The gradients are those of the magnetic state, whose order, uneven filling of the orbitals or slight distortion can give a site a gradient or an asymmetry that the structure's symmetry forbids. Where it makes a site's atoms differ, the largest is given. An NQR line leaves out the hyperfine field of that order, which would split it.", "The remaining notes are on the crystal's structure and ground state.", "r²SCAN can choose the wrong magnetic order, or give one to a crystal that really has none."], "caution": "Some of these results are doubtful; see the notes after them.", "structure": {"cell": {"a": 5.581, "b": 3.918, "c": 30.916, "beta": 90.45}, "sites": [["Mn", "1a", -0.0259, 0, -0.0018], ["Ge", "1a", 0.0214, 0, 0.6246], ["Ge", "1a", 0.0327, 0, 0.8787], ["Ge", "1a", 0.0115, 0, 0.1208], ["Ge", "1a", 0.2634, 0, 0.4359], ["Ge", "1a", 0.2747, 0, 0.69], ["Ge", "1b", 0.5028, 0.5, 0.1856], ["Ge", "1b", 0.5217, 0.5, 0.9388], ["Ge", "1b", 0.5248, 0.5, 0.4358], ["Ge", "1b", 0.5343, 0.5, 0.6891], ["Ge", "1b", 0.7528, 0.5, 0.1212], ["Ge", "1b", 0.7659, 0.5, 0.2495], ["Ge", "1b", 0.7771, 0.5, 0.5012], ["Ge", "1b", 0.7876, 0.5, 0.7544], ["Si", "1a", 0.0126, 0, 0.372], ["Si", "1a", 0.037, 0, 0.7544], ["Si", "1a", 0.0271, 0, 0.5006], ["Si", "1a", 0.0167, 0, 0.2486], ["Si", "1a", 0.2542, 0, 0.1858], ["Si", "1a", 0.279, 0, 0.9434], ["Si", "1a", 0.2673, 0, 0.3109], ["Si", "1a", 0.2789, 0, 0.5623], ["Si", "1a", 0.2896, 0, 0.8159], ["Si", "1a", 0.2608, 0, 0.0573], ["Si", "1b", 0.5198, 0.5, 0.5634], ["Si", "1b", 0.5103, 0.5, 0.3118], ["Si", "1b", 0.5304, 0.5, 0.8166], ["Si", "1b", 0.4932, 0.5, 0.0591], ["Si", "1b", 0.7719, 0.5, 0.6248], ["Si", "1b", 0.7844, 0.5, 0.8778], ["Si", "1b", 0.7703, 0.5, 0.3724], ["P", "1b", 0.7466, 0.5, 0.0034]], "relaxed_in": "r²SCAN", "starting_structure": "a calculated one from the Open Quantum Materials Database"}, "values": {"sites": {"Mn": {"Vzz_1e21_V_per_m2": 9.64, "asymmetry": 0.23, "Vzz_axis": "at 87° to its shortest bond (to P)", "isotope": "55Mn", "quadrupole_coupling_size_MHz": 76.9, "highest_NQR_line_MHz": 22.8}, "Ge1": {"Vzz_1e21_V_per_m2": 2.3, "asymmetry": 0.19, "isotope": "73Ge", "quadrupole_coupling_size_MHz": 10.9, "highest_NQR_line_MHz": 1.81}, "Ge2": {"Vzz_1e21_V_per_m2": 1.84, "asymmetry": 0.14, "isotope": "73Ge", "quadrupole_coupling_size_MHz": 8.72, "highest_NQR_line_MHz": 1.45}, "Ge3": {"Vzz_1e21_V_per_m2": -1.25, "asymmetry": 0.21, "isotope": "73Ge", "quadrupole_coupling_size_MHz": 5.91, "highest_NQR_line_MHz": 0.982}, "Ge4": {"Vzz_1e21_V_per_m2": -1.6, "asymmetry": 0.78, "isotope": "73Ge", "quadrupole_coupling_size_MHz": 7.57, "highest_NQR_line_MHz": 1.2}, "Ge5": {"Vzz_1e21_V_per_m2": -1.97, "asymmetry": 0.76, "isotope": "73Ge", "quadrupole_coupling_size_MHz": 9.34, "highest_NQR_line_MHz": 1.48}, "Ge6": {"Vzz_1e21_V_per_m2": 2.15, "asymmetry": 1.0, "isotope": "73Ge", "quadrupole_coupling_size_MHz": 10.2, "highest_NQR_line_MHz": 1.55}, "Ge7": {"Vzz_1e21_V_per_m2": 8.75, "asymmetry": 0.16, "isotope": "73Ge", "quadrupole_coupling_size_MHz": 41.5, "highest_NQR_line_MHz": 6.9}, "Ge8": {"Vzz_1e21_V_per_m2": -1.97, "asymmetry": 0.34, "isotope": "73Ge", "quadrupole_coupling_size_MHz": 9.34, "highest_NQR_line_MHz": 1.54}, "Ge9": {"Vzz_1e21_V_per_m2": -1.97, "asymmetry": 0.59, "isotope": "73Ge", "quadrupole_coupling_size_MHz": 9.34, "highest_NQR_line_MHz": 1.51}, "Ge10": {"Vzz_1e21_V_per_m2": -1.62, "asymmetry": 0.52, "isotope": "73Ge", "quadrupole_coupling_size_MHz": 7.66, "highest_NQR_line_MHz": 1.25}, "Ge11": {"Vzz_1e21_V_per_m2": 2.17, "asymmetry": 0.09, "isotope": "73Ge", "quadrupole_coupling_size_MHz": 10.3, "highest_NQR_line_MHz": 1.71}, "Ge12": {"Vzz_1e21_V_per_m2": 2.21, "asymmetry": 0.03, "isotope": "73Ge", "quadrupole_coupling_size_MHz": 10.5, "highest_NQR_line_MHz": 1.74}, "Ge13": {"Vzz_1e21_V_per_m2": 2.27, "asymmetry": 0.16, "isotope": "73Ge", "quadrupole_coupling_size_MHz": 10.7, "highest_NQR_line_MHz": 1.79}, "Si1": {"Vzz_1e21_V_per_m2": 0.73, "asymmetry": 0.29}, "Si2": {"Vzz_1e21_V_per_m2": -0.84, "asymmetry": 0.1}, "Si3": {"Vzz_1e21_V_per_m2": -0.86, "asymmetry": 0.06}, "Si4": {"Vzz_1e21_V_per_m2": -0.76, "asymmetry": 0.97}, "Si5": {"Vzz_1e21_V_per_m2": -0.79, "asymmetry": 0.67}, "Si6": {"Vzz_1e21_V_per_m2": -3.34, "asymmetry": 0.41}, "Si7": {"Vzz_1e21_V_per_m2": 0.165, "asymmetry": 0.21}, "Si8": {"Vzz_1e21_V_per_m2": 0.81, "asymmetry": 0.48}, "Si9": {"Vzz_1e21_V_per_m2": 1.03, "asymmetry": 0.29}, "Si10": {"Vzz_1e21_V_per_m2": 2.09, "asymmetry": 0.36}, "Si11": {"Vzz_1e21_V_per_m2": 0.81, "asymmetry": 0.59}, "Si12": {"Vzz_1e21_V_per_m2": 0.68, "asymmetry": 0.85}, "Si13": {"Vzz_1e21_V_per_m2": 0.84, "asymmetry": 0.55}, "Si14": {"Vzz_1e21_V_per_m2": 1.61, "asymmetry": 0.94}, "Si15": {"Vzz_1e21_V_per_m2": -0.84, "asymmetry": 0.07}, "Si16": {"Vzz_1e21_V_per_m2": -0.81, "asymmetry": 0.34}, "Si17": {"Vzz_1e21_V_per_m2": 0.62, "asymmetry": 0.7}, "P": {"Vzz_1e21_V_per_m2": -6.9, "asymmetry": 0.99}}}, "ground_state": {"method": "r²SCAN", "program": "dft", "energy_above_hull_meV_per_atom": 53, "magnetic_order": "antiferromagnetic"}, "notes_on_the_results": {"notes": ["By Löwdin's projections, Mn's d orbitals hold 5.53 electrons, and dxy + dx²−y² − (dxz + dyz)/2 − dz² is +0.09, with z along the axis of Vzz. These counts move charge from anions to cations, so they compare only between sites with like neighbours, and to about 0.03 electron. A positive imbalance makes Vzz more positive, but uneven p orbitals, which aren't counted, often outweigh it.", "Where the asymmetry is near 1, Vzz's sign and axis say little.", "The remaining notes are on the crystal's structure and ground state.", "Calculated moments can open a gap as narrow as this crystal's in one that is really a metal, as r²SCAN's do in TaSe₂, though a real gap may also be wider."]}, "run_times": {"this_property": ["r²SCAN single point with electric field gradients (64 atoms, 30 k-points, spin-polarised): 5.0 min on 16 vCPUs (AMD EPYC).", "r²SCAN single point (64 atoms, 30 k-points, spin-polarised): 6.3 min on 16 vCPUs (AMD EPYC).", "Together these used 3.0 vCPU-hours."]}}